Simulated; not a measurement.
{"formula": "Cs4HBr2F", "space_group": "P2/m", "property": "spin–orbit splittings at the band edges", "method": {"name": "r²SCAN with spin–orbit coupling", "program": "dft", "known_error": "In our tests on 11 semiconductors with no atom heavier than tellurium, r²SCAN's split-off energies were typically 5% under the measured ones (in Carrier and Wei, arXiv:cond-mat/0403409), while its gaps are usually too narrow, and its spin splittings have had only one test against measurement (Sakano et al., arXiv:1205.3005)."}, "notes": ["The bands, and so the gap, were made self-consistent with spin–orbit coupling, with no atom moved.", "The crystal has an inversion, which with time reversal keeps every level twofold, so no band's spins are split.", "Coordinates of k are in the reciprocal axes of the conventional cell.", "The remaining notes are on the crystal's structure and ground state.", "The gap in r²SCAN+rVV10 is typically 20 to 30% too narrow, by our tests."], "structure": {"cell": {"a": 8.052, "b": 4.647, "c": 8.26, "beta": 108.9}, "sites": [["Cs", "2m", 0.2728, 0, 0.797], ["Cs", "2n", 0.2437, 0.5, 0.2041], ["H", "1a", 0, 0, 0], ["Br", "1f", 0, 0.5, 0.5], ["Br", "1g", 0.5, 0, 0.5], ["F", "1e", 0.5, 0.5, 0]], "relaxed_in": "r²SCAN+rVV10", "starting_structure": "a calculated one from the Alexandria database"}, "values": {"r²SCAN_gap_without_the_coupling_eV": 3.64, "r²SCAN_gap_with_the_coupling_eV": 3.64, "valence_top_at": "zone-boundary point k = (0.5, 0.5, 0)", "conduction_bottom_at": "zone-boundary point k = (0, 0, 0.5)", "valence_spin_splitting_meV": 0, "valence_spin_splitting_coefficient_α_eV_Å": 0, "conduction_spin_splitting_meV": 0, "conduction_spin_splitting_coefficient_α_eV_Å": 0}, "ground_state": {"method": "r²SCAN+rVV10", "program": "dft", "energy_above_hull_meV_per_atom": 52, "magnetic_order": "none"}, "notes_on_the_results": {"notes": ["Without the coupling, neither edge is a threefold level that lies clear of the other bands, so no split-off energy is given."]}, "run_times": {"this_property": ["r²SCAN single point, 2 runs (8 atoms): 9 s (32 k-points) and 20 s (140 k-points) on 4 vCPUs (Intel Xeon).", "r²SCAN single point with band energies (8 atoms, 32 k-points, bands at 97 k-points): 6 s on 16 vCPUs (Intel Xeon).", "r²SCAN single point with band energies (8 atoms, 32 k-points, bands at 21 k-points): 16 s on 4 vCPUs (Intel Xeon).", "r²SCAN+SOC single point with band energies (8 atoms, 32 k-points, with a search for the band edges over many further k-points): 11 s on 16 vCPUs (Intel Xeon).", "Together these used 7.5 vCPU-minutes."]}}